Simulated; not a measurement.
{"formula": "Sc4BCl6", "space_group": "Pbam", "property": "electric field gradients and quadrupole couplings", "method": {"name": "r²SCAN", "program": "dft", "known_error": "In our tests on 74 crystals, 83 quadrupole couplings of various elements lay typically 10% from the measured ones, and within 25% four times in five, though small ones can be far off."}, "notes": ["The gradients are for atoms at rest. Vzz is the tensor's principal value of largest size. A coupling is the size of eQVzz/h, for the isotope's tabulated quadrupole moment Q (Stone, IAEA, INDC(NDS)-0833, 2021). A site's number counts its element's sites in the structure's order."], "caution": "Some of these results are doubtful; see the notes after them.", "values": {"sites": {"Sc1": {"Vzz_1e21_V_per_m2": -4.07, "asymmetry": 0.16, "isotope": "45Sc", "quadrupole_coupling_size_MHz": 21.6, "highest_NQR_line_MHz": 4.62}, "Sc2": {"Vzz_1e21_V_per_m2": 3.71, "asymmetry": 0.08, "isotope": "45Sc", "quadrupole_coupling_size_MHz": 19.7, "highest_NQR_line_MHz": 4.22}, "B": {"Vzz_1e21_V_per_m2": -0.22, "asymmetry": 0.61, "isotope": "11B", "quadrupole_coupling_size_MHz": 0.216, "highest_NQR_line_MHz": 0.114}, "Cl1": {"Vzz_1e21_V_per_m2": -6.41, "asymmetry": 0.95, "Vzz_axis": "at 88° to its shortest bond (to Sc)", "isotope": "35Cl", "quadrupole_coupling_size_MHz": 12.7, "highest_NQR_line_MHz": 7.22}, "Cl2": {"Vzz_1e21_V_per_m2": -1.51, "asymmetry": 0.04, "Vzz_axis": "at 83° to its shortest bond (to Sc)", "isotope": "35Cl", "quadrupole_coupling_size_MHz": 2.99, "highest_NQR_line_MHz": 1.49}, "Cl3": {"Vzz_1e21_V_per_m2": -1.51, "asymmetry": 0.03, "Vzz_axis": "at 83° to its shortest bond (to Sc)", "isotope": "35Cl", "quadrupole_coupling_size_MHz": 2.98, "highest_NQR_line_MHz": 1.49}}}, "structure": {"cell": {"a": 11.987, "b": 12.188, "c": 3.6}, "sites": [["Sc", "4g", 0.1311, 0.1412, 0], ["Sc", "4h", 0.0993, 0.9108, 0.5], ["B", "2a", 0, 0, 0], ["Cl", "4g", 0.218, 0.805, 0], ["Cl", "4h", 0.0341, 0.2577, 0.5], ["Cl", "4h", 0.2422, 0.5569, 0.5]], "relaxed_in": "r²SCAN", "starting_structure": "a measured one from the Crystallography Open Database"}, "ground_state": {"method": "r²SCAN", "program": "dft", "energy_above_hull_meV_per_atom": 0, "magnetic_order": "none"}, "notes_on_the_results": {"notes": ["By Löwdin's projections, Cl1's p orbital along the axis of Vzz holds 1.92 electrons, and the two across it 1.81 each on average; Cl2's p orbital along the axis of Vzz holds 1.82 electrons, and the two across it 1.81 each on average; Cl3's p orbital along the axis of Vzz holds 1.82 electrons, and the two across it 1.81 each on average. These counts move charge from anions to cations, so they compare only between sites with like neighbours, and to about 0.03 electron. In our tests an imbalance of under 0.2 electron followed the gradient poorly.", "At Sc1, Sc2 and B, a coarser mesh of k-points may change the gradient by up to a quarter, or by 0.04 × 10²¹ V/m² where it is small.", "Where the asymmetry is near 1, Vzz's sign and axis say little.", "The remaining notes are on the crystal's structure and ground state.", "The ground state's Fermi level lies about 0.2 eV above a gap of about 0.5 eV, with 2 electrons between them for every 22 atoms."]}, "run_times": {"this_property": ["r²SCAN single point with electric field gradients, 2 runs (22 atoms): 14 s (162 k-points) and 25 s (352 k-points) on 16 vCPUs (AMD EPYC).", "r²SCAN single point (22 atoms, 162 k-points): 27 s on 16 vCPUs (AMD EPYC).", "Together these used 18 vCPU-minutes."]}}